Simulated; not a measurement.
{"formula": "Ag2SnAsTe4", "space_group": "P2/m", "property": "orbital make-up of the electronic states", "method": {"name": "r²SCAN+rVV10, with Löwdin's projections of the states", "program": "our DFT code", "known_error": "In our tests on 61 crystals, our DFT code and VASP agreed within 0.05 eV on a centre and 1 point on a share nine times in ten, but another choice of orbitals often changes a share by 10 to 60% of itself, and typically moves a centre by 0.1 eV, or by 0.3 for an early metal's d and 0.7 for a metal's p."}, "notes": ["Our DFT code projects the states on free atoms' orbitals, made orthogonal by Löwdin's method, and our own script averages over energy, so counts and shares are approximate.", "A shell's centre is the mean energy of the middle 80% of its filled states, over all its element's atoms, and its marks are the means around their 10% and 90% points. Its count includes its share of the bonds, so a formally empty shell has one too.", "Energies are from the Fermi level, and states are counted down to −12 eV, or −17 for Sn 5s, Sn 5p, As 4s, As 4p, Te 5s and Te 5p. A shell may have gaps between its marks, so its centre is a mean and needn't be a level. Weight in a distant band can pull a mark far out, and the centre too.", "Densities of states are of both spins, and are converged to about 5%, except beside narrow peaks and in dips. Those at the Fermi level are averaged over about 0.1 eV, so beside a steep edge they take in its tail.", "The rest of the states lies in shells that aren't named, such as most elements' outer s, or in no orbital, as between the atoms. Most metals' empty p shells aren't projected on, so their neighbours' counts and shares take in part of that weight.", "These states are calculated without spin–orbit coupling, which would split Sn 5p and Te 5p."], "values": {"filled_shells": {"Ag 4d": {"electrons_per_atom": 9.8, "centre_eV": -4.52, "lower_mark_eV": -5.2, "upper_mark_eV": -3.2}, "Sn 5s": {"electrons_per_atom": 1.7, "centre_eV": -6.88, "lower_mark_eV": -11.1, "upper_mark_eV": -1.6}, "Sn 5p": {"electrons_per_atom": 2.1, "centre_eV": null, "lower_mark_eV": null, "upper_mark_eV": -1.4}, "As 4s": {"electrons_per_atom": 1.9, "centre_eV": -10.86, "lower_mark_eV": -13.5, "upper_mark_eV": -4.0}, "As 4p": {"electrons_per_atom": 3.0, "centre_eV": -3.92, "lower_mark_eV": -8.7, "upper_mark_eV": -1.6}, "Te 5s": {"electrons_per_atom": 1.8, "centre_eV": -11.48, "lower_mark_eV": -12.8, "upper_mark_eV": -6.7}, "Te 5p": {"electrons_per_atom": 4.3, "centre_eV": -3.11, "lower_mark_eV": -6.0, "upper_mark_eV": -0.8}}, "states_at_the_fermi_level_per_eV_per_atom": 0.2, "mean_states_per_eV_per_atom_in_ranges_from_the_fermi_level": {"−1.5 to 0 eV": 0.48, "−0.3 to 0 eV": 0.18, "0 to 0.3 eV": 0.25, "0 to 1.5 eV": 0.32}, "shares_at_the_fermi_level_percent": {"Te 5p": 51, "Sn 5s": 13, "As 4p": 13, "Ag 4d": 4, "Sn 5p": 4, "Te 5s": 3, "As 4s": 1, "the rest": 11}, "states_at_the_fermi_level_per_eV_per_atom_of_its_element": {"Ag 4d": 0.036, "Sn 5s": 0.21, "Sn 5p": 0.06, "As 4s": 0.023, "As 4p": 0.2, "Te 5s": 0.012, "Te 5p": 0.21}}, "structure": {"cell": {"a": 7.277, "b": 4.196, "c": 7.273, "beta": 109.43}, "sites": [["Ag", "1a", 0, 0, 0], ["Ag", "1e", 0.5, 0.5, 0], ["Sn", "1f", 0, 0.5, 0.5], ["As", "1g", 0.5, 0, 0.5], ["Te", "2m", 0.2597, 0, 0.7573], ["Te", "2n", 0.2579, 0.5, 0.2496]], "relaxed_in": "r²SCAN+rVV10", "starting_structure": "a calculated one from the Alexandria database"}, "ground_state": {"method": "r²SCAN+rVV10", "program": "our DFT code", "energy_above_hull_meV_per_atom": 21, "magnetic_order": "none"}, "notes_on_the_results": {"notes": ["Part of Sn 5p lies far down, among the s bands, which pull its lower mark down to −11.9 eV, and can pull its centre too, which comes out at −4.53 eV, so neither is given as a value.", "Within 1.5 eV of the Fermi level the density of states, per eV and atom and averaged over about 0.1 eV, is highest (0.63) at −1.20 eV. Within 1.5 eV of the Fermi level it is lowest (0.18) at −0.15 eV."]}, "run_times": {"this_property": ["Our DFT code, r²SCAN+rVV10 single point with density of states (8 atoms, 225 k-points, 1,600-point k-mesh for the density of states): 45 s on 16 vCPUs (AMD EPYC)."]}}